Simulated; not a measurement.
{"formula": "SrAg3F6", "space_group": "Cmmm", "property": "magnetic ordering temperature, exchange couplings and magnons", "method": {"name": "r²SCAN fit to collinear orders' energies, with a classical Monte Carlo", "program": "The DFT code and UppASD 6.0.2", "known_error": "Our tests had too few crystals with such spins to give its error."}, "notes": ["The couplings are from the energies of collinear orders, with the relaxed crystal held. 16 runs were made, in cells of up to 40 atoms. The k-meshes have 30 to 72 points.", "The magnons are from linear spin-wave theory without anisotropy.", "The Curie–Weiss temperature is much rougher than an ordering temperature, and can have the wrong sign where couplings compete.", "A coupling's neighbours are the number of such pairs that an atom of its first site has, on average.", "With the same couplings, quantum spins S would have mean-field and Curie–Weiss temperatures (S + 1)/S times as large as these classical ones.", "An element's sites are numbered as they come in the structure.", "The remaining notes are on the crystal's structure and ground state.", "r²SCAN can choose the wrong magnetic order, or give one to a crystal that really has none."], "caution": "The crystal's structure or ground state is in some doubt; see the notes after the results.", "structure": {"cell": {"a": 7.473, "b": 11.511, "c": 3.917}, "sites": [["Ag", "2a", 0, 0, 0], ["Ag", "4f", 0.25, 0.25, 0.5], ["Sr", "2b", 0.5, 0, 0], ["F", "4j", 0, 0.3724, 0.5], ["F", "8p", 0.2093, 0.1212, 0]], "relaxed_in": "r²SCAN", "starting_structure": "a calculated one from the Alexandria database"}, "values": {"neel_temperature_K": 8.5, "mean_field_temperature_K": 11, "curie_weiss_temperature_K": 0.27, "model_keeps_the_order": true, "magnon_bandwidth_meV": 10, "fastest_magnon_speed_km_per_s": 3.8, "slowest_magnon_speed_km_per_s": 0.93, "mean_spins_with_what_they_induce_μB": {"Ag1": 1.0}, "chief_couplings": [{"pair": "Ag1–Ag1", "distance_Å": 3.92, "neighbours": 2, "spins": "opposed", "J_meV": -0.07}, {"pair": "Ag1–Ag1", "distance_Å": 6.86, "neighbours": 4, "spins": "parallel", "J_meV": 0.49}, {"pair": "Ag1–Ag1", "distance_Å": 7.47, "neighbours": 2, "spins": "parallel", "J_meV": -0.09}, {"pair": "Ag1–Ag1", "distance_Å": 7.83, "neighbours": 2, "spins": "parallel", "J_meV": -0.13}, {"pair": "Ag1–Ag1", "distance_Å": 7.9, "neighbours": 8, "spins": "opposed", "J_meV": -0.16}]}, "ground_state": {"method": "r²SCAN", "program": "dft", "energy_above_hull_meV_per_atom": 57, "magnetic_order": "antiferromagnetic"}, "notes_on_the_results": {"notes": ["They are fitted to E = −Σ J e·e over pairs of unit vectors, so a positive J favours parallel spins. There are 5 couplings, out to 7.9 Å, which take in those of longer bonds. The fit misses the energies by 0.07 meV per spin, where those energies span 3.2 meV per spin. So large a misfit could hide weak couplings that matter, so the results are rough. Divalent silver is like divalent copper, for which KCuF₃ came out over four times too warm, and it has hardly been tested here.", "All of one atom's couplings add up to: Ag1 +2.95 meV. In such a sum each counts as positive where it favours this order. In the model, parallel spins lie 1.4 meV per spin above this order, with the structure held.", "In the model this order is stable against every small turn, so no spiral, canting or other order lies lower.", "The remaining notes are on the crystal's structure and ground state.", "Without a U, the gap in r²SCAN of a compound with moments on an open d shell can be several times too narrow."]}, "run_times": {"this_property": ["r²SCAN single point, 4 runs (20 atoms, 60 k-points, spin-polarised): 14 to 18 s each on 4 vCPUs (AMD EPYC), summing to 66 s.", "r²SCAN single point, 12 runs (spin-polarised): from 10 s (20 atoms, 72 k-points) to 26 s (40 atoms, 30 k-points) on 16 vCPUs, summing to 3.4 min.", "UppASD, classical Heisenberg Monte Carlo temperature scan with the model's ground state and spin waves (2 spins and 18 couplings per cell, supercells of some thousands of spins): 23 s on 16 vCPUs (AMD EPYC).", "Together these used 65 vCPU-minutes."]}}